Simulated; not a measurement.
{"formula": "V2O(PO4)", "space_group": "I4_1/amd", "property": "surface energy and work function", "of": {"face": "(1 0 1)", "termination": "half a plane of V, with O at 0.62 Å beneath it as cut"}, "method": {"name": "r²SCAN on a slab", "program": "dft", "known_error": "In our r²SCAN tests on four faces of Fe and Ni, work functions were 0.25 to 1.0 eV too low, and Fe's mean surface energy matched measurement; other magnets' are untested."}, "notes": ["The slab was started in the crystal's magnetic order, and no other was tried at the face.", "The surface stress is rough: in our test on one face of a metal, it went from 0.8 to 1.9 N/m with the mesh and the thickness.", "The moments are sizes, for each element's outermost atoms, however deep those lie. Each is within a sphere whose radius is about 0.4 of its atom's shortest bond, so a change in that bond at the face changes the value by that alone.", "The cut leaves half of one plane on each side, and a face that ends in a whole plane can have very different values.", "The cut breaks 24.8 V–O (2.05 to 2.07 Å) bonds per nm², for the two new faces together.", "The slab's atoms weren't shaken in DFT, so any distortion that orders the orbitals at the face may have been missed. In our tests with a U on six faces whose ions have a choice of orbitals, shaking lowered two surface energies, by 12 and 23%.", "The slab is bare and stoichiometric. A learned potential (PET-OMat) chose its cut and starting positions, from which r²SCAN relaxed it. A reconstruction may have been missed, and no other thickness was tried.", "The remaining notes are on the crystal's structure and ground state.", "Without a U, r²SCAN can turn an insulating oxide or halide with moments into a metal.", "r²SCAN can give a metal moments that are too large, or that the real one lacks, and can choose the wrong order."], "caution": "Some of these results are doubtful; see the notes after them.", "structure": {"origin_choice": 2, "cell": {"a": 5.391, "c": 12.352}, "sites": [["V", "8c", 0, 0, 0], ["P", "4b", 0, 0.25, 0.375], ["O", "4a", 0, 0.75, 0.125], ["O", "16h", 0, 0.0114, 0.3074]], "relaxed_in": "r²SCAN", "starting_structure": "a calculated one from the Materials Project", "slab": {"atoms": 96, "thickness_A": 14.8, "surface_cell": {"a": 5.39, "b": 13.48, "gamma": 90.0}}}, "values": {"surface_energy_J_per_m2": 1.81, "work_function_eV": 3.34, "tensile_surface_stress_averaged_over_directions_N_per_m": -0.3, "outer_atoms_move_out_from_slab_middle_A": {"V": {"least": -0.74, "greatest": -0.27}}, "moment_within_spheres_of_topmost_atoms_μB": {"V": {"least": 1.45, "greatest": 2.07}}, "their_moment_within_spheres_in_the_crystal_μB": {"V": 1.91}}, "ground_state": {"method": "r²SCAN", "program": "dft", "energy_above_hull_meV_per_atom": 0, "magnetic_order": "ferromagnetic"}, "notes_on_the_results": {"notes": ["In r²SCAN+U (U = 1 eV on V) the crystal is a metal. Here it's relaxed and cut without the U, which our slabs keep only for closed shells, or for magnets with a clear gap. The slab's d or f electrons may still have settled in other orbitals than the crystal's, which isn't checked directly.", "Another cut of this face gives 1.75 J/m², as the mean of its two sides.", "Another cut of this face gives 1.77 J/m², as the mean of its two sides."]}, "run_times": {"this_property": ["The learned potential PET-OMat, first guess at the structure, which DFT may not use (16 atoms): 13 s on 4 vCPUs (AMD EPYC).", "The learned potential PET-OMat, screening and relaxations of candidate slabs, 3 runs (at most 96 atoms): from 3.3 min (1 face) to 11 min (12 faces) on 16 vCPUs (AMD EPYC), summing to 20 min.", "r²SCAN relaxation in a fixed cell, 7 runs (spin-polarised, cell with vacuum): from 2.6 min (48 atoms, 25 k-points, 10 steps) to 19 min (96 atoms, 20 k-points, 12 steps) on 16 vCPUs (AMD EPYC), summing to 48 min.", "r²SCAN single point, 12 runs (spin-polarised): from 46 s (16 atoms, 1,088 k-points) to 9.2 min (96 atoms, 55 k-points, cell with vacuum) on 16 vCPUs (AMD EPYC), summing to 40 min.", "r²SCAN single point (96 atoms, 48 k-points, spin-polarised, cell with vacuum): 7.4 min on 32 vCPUs (AMD EPYC).", "Together these used 33 vCPU-hours.", "These runs were for 7 cuts of its faces together."]}}